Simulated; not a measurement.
{"formula": "ZnIrSbO6", "space_group": "P4_2nm", "property": "lattice thermal conductivity", "of": {"temperature_K": 300}, "method": {"name": "the phonons' Boltzmann equation with three-phonon, four-phonon and isotope scattering but none by spins, and wave-like tunnelling between branches, on forces from r²SCAN", "program": "The DFT code, phono3py 4.13 and FourPhonon 1.3, with our own scripts for the force constants", "known_error": "In our test of r²SCAN near 300 K on 44 crystals that are bonded in three dimensions, it lay typically 13% above single crystals' measured values and 50% above polycrystals', and one in ten was off by a factor of 2. None of those was a metal or a magnet, or held hydrogen."}, "notes": ["The conductivity is a mean over directions, for the perfect lattice as it is at 0 K, whether or not that survives to this temperature.", "The force constants were fitted to the forces in 40 randomly displaced supercells, with Born charges found by perturbation theory with PBEsol+U, on the crystal as relaxed in that, with a U of 2.5 eV on Ir.", "The forces are those of the antiferromagnetic state that was calculated, at 0 K. Heat that the spins carry is left out, and so is their scattering of phonons. That scattering would lower the lattice's part, above all where the spins are disordered. In our test at 300 K, MnF₂, MnO and MnTe, and NiO and Fe₂O₃ with a U, came out at 0.7 to 1.4 times their measured conductivities, but Cr₂O₃ at 3.4 times.", "The strongest bonds set the cubic forces' share, which says little of a loosely held atom.", "The carriers' medians are weighted by the heat that each mode carries, and that of the free path needn't be the product of the other two. These medians follow whichever modes still carry the heat, so more scattering can raise them.", "Branches are counted from the lowest at each wavevector.", "The phonons' mesh has 405 wavevectors, and a listed mode's share of the heat is that of all its equivalent wavevectors together. The modes nearest Γ also stand for the longer waves that the mesh misses, so their shares, and those of the lowest frequencies, depend on the mesh.", "Tunnelling between branches is in the conductivity, and is left out of the shares of the heat and of the medians.", "The crystal is taken as perfectly ordered, and any mixing of its elements on one kind of site, as in a solid solution, would usually lower the conductivity, and greatly if their masses differ widely.", "The heat capacity and the diffusivity too are the vibrations' alone.", "Wavevectors q are in the reciprocal axes of the conventional cell.", "The values leave out spin–orbit coupling.", "The remaining notes are on the crystal's structure and ground state.", "The magnetic orders were compared without spin–orbit coupling, which is strong on Ir, and can change which is lowest.", "r²SCAN can choose the wrong magnetic order, or give one to a crystal that really has none."], "caution": "The crystal's structure or ground state is in some doubt; see the notes after the results.", "structure": {"cell": {"a": 4.602, "c": 9.385}, "sites": [["Zn", "2a", 0, 0, 0], ["Ir", "2a", 0, 0, 0.3345], ["Sb", "2a", 0, 0, 0.6676], ["O", "4c", 0.1888, 0.1888, 0.4966], ["O", "4c", 0.195, 0.195, 0.1711], ["O", "4c", 0.2034, 0.2034, 0.8286]], "relaxed_in": "r²SCAN", "starting_structure": "a calculated one from the Alexandria database"}, "values": {"conductivity_W_per_m_K": 18, "conductivity_by_axis_W_per_m_K": {"a": 16, "b": 16, "c": 20}, "isotopically_pure_conductivity_W_per_m_K": 18, "conductivity_in_100_nm_grains_W_per_m_K": 9.7, "conductivity_by_axis_within_one_100_nm_grain_W_per_m_K": {"a": 9.4, "b": 9.4, "c": 10}, "frequency_below_which_heat_is_carried_in_100_nm_grains_cm-1": {"50%": 99, "90%": 209}, "percent_of_heat_by_the_lowest_three_branches_in_100_nm_grains": 56, "lattice_thermal_diffusivity_mm2_per_s": 6.3, "isochoric_heat_capacity_MJ_per_m3_K": 2.78, "heat_carriers": {"median_free_path_nm": 75, "median_speed_km_per_s": 3.3, "median_lifetime_ps": 18, "percent_of_heat_capacity_that_carries_half_the_heat": 1.1}, "frequency_below_which_heat_is_carried_cm-1": {"50%": 77, "90%": 160}, "percent_of_heat_by_frequency_cm-1": {"0 to 50": 23, "50 to 75": 25, "75 to 100": 19, "100 to 125": 14, "125 to 150": 7, "150 to 175": 2, "175 to 200": 3, "200 to 225": 2, "over 225": 5}, "percent_of_heat_by_branch": {"1": 31, "2": 19, "3": 20, "4": 6, "5": 6, "6": 1, "7 to 54": 18}, "modes_that_carry_the_most_heat": [{"branch": 3, "at": "q = (1/9, 0, 1/5)", "equivalent_wavevectors": 8, "frequency_cm-1": 70, "speed_km_per_s": 6.5, "lifetime_ps": 29, "percent_of_heat": 4.6}, {"branch": 1, "at": "q = (1/9, 0, 0)", "equivalent_wavevectors": 4, "frequency_cm-1": 28, "speed_km_per_s": 3.5, "lifetime_ps": 130, "percent_of_heat": 3.7}, {"branch": 3, "at": "q = (1/9, 0, 0)", "equivalent_wavevectors": 4, "frequency_cm-1": 46, "speed_km_per_s": 5.6, "lifetime_ps": 49, "percent_of_heat": 3.5}, {"branch": 3, "at": "q = (0, 0, 1/5)", "equivalent_wavevectors": 2, "frequency_cm-1": 52, "speed_km_per_s": 7.2, "lifetime_ps": 62, "percent_of_heat": 3.2}, {"branch": 1, "at": "q = (1/9, 0, 1/5)", "equivalent_wavevectors": 8, "frequency_cm-1": 36, "speed_km_per_s": 3.3, "lifetime_ps": 66, "percent_of_heat": 2.7}, {"branch": 1, "at": "q = (1/9, 1/9, 1/5)", "equivalent_wavevectors": 8, "frequency_cm-1": 36, "speed_km_per_s": 2.9, "lifetime_ps": 82, "percent_of_heat": 2.4}, {"branch": 1, "at": "q = (2/9, 1/9, 1/5)", "equivalent_wavevectors": 16, "frequency_cm-1": 56, "speed_km_per_s": 3.5, "lifetime_ps": 31, "percent_of_heat": 2.1}, {"branch": 3, "at": "q = (1/9, 1/9, 1/5)", "equivalent_wavevectors": 8, "frequency_cm-1": 90, "speed_km_per_s": 6.1, "lifetime_ps": 16, "percent_of_heat": 2.0}], "heat_capacity_weighted_anharmonic_linewidth_percent_of_frequency": 0.97, "cubic_forces_at_classical_thermal_displacements_percent_of_harmonic": 13, "four_phonon_percent_of_heat_carrying_phonons_scattering": 5, "tunnelling_percent_of_conductivity": 2}, "ground_state": {"method": "r²SCAN", "program": "dft", "energy_above_hull_meV_per_atom": 34, "magnetic_order": "antiferromagnetic"}, "notes_on_the_results": {"notes": ["The conductivity would be 5% higher without four-phonon scattering, and 1% higher in the relaxation-time approximation.", "Our own correction for the longest sound waves, which phono3py's mesh samples poorly, gives 13% of the conductivity.", "The grains' walls are taken to scatter every phonon. The conductivity in grains includes 0.32 W/(m K) of tunnelling, which was calculated again with the walls' scattering added to the modes' widths. The values by axis within one grain include tunnelling.", "By the fitted force constants, the lowest optical mode at Γ is 102 cm⁻¹, moving the atoms mostly perpendicular to c, with 44% of its kinetic energy on Sb, 38% on Ir and 12% on O; and the lowest mode of the waves that double the cell, at Z, is 60 cm⁻¹, moving the atoms mostly perpendicular to c, with 37% of its kinetic energy on Ir, 28% on Sb, 18% on Zn and 17% on O. A mode can be low because its atoms are heavy, so these shares needn't show which atom is held most loosely.", "A separate calculation of its harmonic spectrum, by frozen waves, found no imaginary mode at its own wavevectors.", "The remaining notes are on the crystal's structure and ground state.", "Without a U, the gap in r²SCAN of a compound with moments on an open d shell can be several times too narrow.", "By the formula's charges, its Ir has four 5d electrons, and in an octahedron spin–orbit coupling usually leaves such an ion with no moment (J = 0). So the real crystal may well have no moments on Ir, and no order of them. In our tests K₂OsBr₆ and Ba₂YIrO₆ kept their moments even with the coupling, though both are really non-magnetic (Warzanowski et al., doi:10.1103/PhysRevB.108.125120, 2023; and Hammerath et al., arXiv:1707.06027, 2017)."]}, "run_times": {"this_property": ["Drawing of randomly displaced supercells: 3 s on 4 vCPUs (AMD EPYC).", "r²SCAN single point, 44 runs (spin-polarised): from 29 s (108 atoms, 6 k-points) to 3.5 min (180 atoms, 12 k-points) on 16 vCPUs, summing to 54 min.", "PBEsol+U single point, 2 runs (36 atoms, 32 k-points, spin-polarised): 22 to 28 s each on 4 vCPUs (AMD EPYC).", "PBEsol+U single point, 2 runs (36 atoms, spin-polarised): 18 s (100 k-points) and 23 s (128 k-points) on 16 vCPUs (AMD EPYC).", "PBEsol+U search for the lowest filling of the orbitals (36 atoms, 9 k-points, spin-polarised, light settings): 18 s on 4 vCPUs (AMD EPYC).", "PBEsol+U relaxation (36 atoms, 75 k-points, spin-polarised, 6 steps): 30 s on 16 vCPUs (AMD EPYC).", "PBEsol+U single point with band energies, 2 runs (36 atoms, 100 k-points, spin-polarised): 23 s (bands at 13 k-points) and 42 s (bands at 36 k-points) on 16 vCPUs (AMD EPYC).", "PBEsol+U DFPT permittivity and Born charges with their ground state (36 atoms, 100 k-points, further k-points of its own for the field's response, spin-polarised): 2.1 min on 16 vCPUs (AMD EPYC).", "phono3py and FourPhonon, phonon Boltzmann transport with three-phonon scattering and randomly sampled four-phonon processes, after a fit of force constants to given forces (18 atoms, 405 three-phonon q-points): 2.7 min on 16 vCPUs (AMD EPYC).", "Together these used 16 vCPU-hours."]}}